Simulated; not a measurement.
{"formula": "TaN", "space_group": "Fm-3m", "property": "relaxed structure and ground state", "method": {"name": "BLYP", "program": "dft", "in_general": "The crystal is relaxed with density functional theory in a plane-wave PAW code, using BLYP, a GGA functional, with spin. DFT starts from a learned potential's guess (PET-MAD or PET-OMat) where that lies near the starting structure, and from the starting structure too where the guess goes far. A few collinear magnetic orders are tried wherever a moment survives, and the relaxation keeps the starting symmetry unless such an order lowers it. All this is at 0 K, for perfectly ordered crystals, without zero-point energy, spin–orbit coupling, a Hubbard U or long-range dispersion forces."}, "values": {"volume_Å3_per_atom": 11.17, "density_g_per_cm3": 14.5, "formation_energy_eV_per_atom": -0.709, "band_gap_eV": 0.0, "magnetic_order": "none"}, "structure": {"cell": {"a": 4.47}, "sites": [["Ta", "4a", 0, 0, 0], ["N", "4b", 0.5, 0.5, 0.5]], "relaxed_in": "BLYP", "starting_structure": "a calculated one from the Materials Project", "before_relaxation": {"space_group": "Fm-3m", "cell": {"a": 4.423}, "sites": [["Ta", "4a", 0, 0, 0], ["N", "4b", 0.5, 0.5, 0.5]]}}, "notes_on_the_results": {"notes": ["Relaxed TaN: space group Fm-3m, 2 atoms in the primitive cell, 11.17 Å³ per atom, 14.50 g/cm³", "Neighbours: Ta has 6 N at 2.24 Å and 12 Ta at 3.16 Å [TaN₆ octahedron]. N has 6 Ta at 2.24 Å.", "Formation energy: −0.709 eV per atom, from bcc Ta (space group Im-3m) and N₂ molecules.", "Magnetism: no moments. No lower state came from starting with parallel spins.", "Band gap (BLYP): none, so it is a metal. The density of states at the Fermi level, averaged over about 0.1 eV, is 0.41 per eV per atom."]}, "run_times": {"this_calculation": ["BLYP single point, 4 runs (2 atoms): from 1 s (432 k-points, spin-polarised) to 2 s (13×13×13 k-mesh, spin-polarised, light settings) on 4 vCPUs (Intel Xeon), summing to 6 s.", "BLYP relaxation, 2 runs (2 atoms): 6 s (21×21×21 k-mesh, 4 steps) and 8 s (16×16×16 k-mesh, 7 steps) on 4 vCPUs (Intel Xeon).", "BLYP single point with band energies (2 atoms, 2,000 k-points, bands at 298 k-points): 2 s on 4 vCPUs (Intel Xeon).", "Together these used 88 vCPU-seconds."]}}